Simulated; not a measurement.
{"formula": "Ag2IrF8", "space_group": "C2/m", "property": "electric field gradients and quadrupole couplings", "method": {"name": "r²SCAN+rVV10", "program": "dft", "known_error": "These runs use the DFT code's usual PAW data, as the ground state did."}, "notes": ["The gradients are for atoms at rest. Vzz is the tensor's principal value of largest size. A coupling is the size of eQVzz/h, for the isotope's tabulated quadrupole moment Q (Stone, IAEA, INDC(NDS)-0833, 2021). A site's number counts its element's sites in the structure's order.", "Spin–orbit coupling is left out, which can move the gradients at and beside Ir. In our tests it moved some heavy elements' by next to nothing, and Bi's in Bi₂Se₃ by over half.", "The gradients are those of the magnetic state, whose order, uneven filling of the orbitals or slight distortion can give a site a gradient or an asymmetry that the structure's symmetry forbids. Where it makes a site's atoms differ, the largest is given. An NQR line leaves out the hyperfine field of that order, which would split it.", "The gradient at Ir depends on how its open d shell is filled, which spin–orbit coupling, left out here, can change. In our tests on four salts of Fe with nearly degenerate d orbitals, the splittings were mostly 1.6 to 3 times too large.", "The remaining notes are on the crystal's structure and ground state.", "Without a U, r²SCAN+rVV10 can turn an insulating oxide or halide with moments into a metal.", "The magnetic orders were compared without spin–orbit coupling, which is strong on Ir, and can change which is lowest.", "r²SCAN+rVV10 can give a metal moments that are too large, or that the real one lacks, and can choose the wrong order."], "caution": "Some of these results are doubtful; see the notes after them.", "values": {"sites": {"Ag": {"Vzz_1e21_V_per_m2": -7.57, "asymmetry": 0.38}, "Ir": {"Vzz_1e21_V_per_m2": 25.0, "asymmetry": 0.29, "Vzz_axis": "along b", "isotope": "191Ir", "quadrupole_coupling_size_MHz": 493, "highest_NQR_line_MHz": 250}, "F1": {"Vzz_1e21_V_per_m2": 17.4, "asymmetry": 0.14}, "F2": {"Vzz_1e21_V_per_m2": -11.3, "asymmetry": 0.66}, "F3": {"Vzz_1e21_V_per_m2": 17.3, "asymmetry": 0.29}}}, "structure": {"cell": {"a": 9.27, "b": 7.58, "c": 4.416, "beta": 83.03}, "sites": [["Ag", "4i", 0.3634, 0, 0.2759], ["Ir", "2a", 0, 0, 0], ["F", "4i", 0.1242, 0, 0.3154], ["F", "4i", 0.3978, 0, 0.7649], ["F", "8j", 0.1213, 0.1795, 0.8133]], "relaxed_in": "r²SCAN+rVV10", "starting_structure": "a calculated one from the Alexandria database"}, "ground_state": {"method": "r²SCAN+rVV10", "program": "dft", "energy_above_hull_meV_per_atom": 42, "magnetic_order": "ferromagnetic", "kind_of_order_is_decided_in_this_method": false}, "notes_on_the_results": {"notes": ["By Löwdin's projections in the DFT code, Ir's d orbitals hold 6.46 electrons, and dxy + dx²−y² − (dxz + dyz)/2 − dz² is +0.37, with z along the axis of Vzz. These counts move charge from anions to cations, so they compare only between sites with like neighbours, and to about 0.03 electron. A positive imbalance makes Vzz more positive, but uneven p orbitals, which aren't counted, often outweigh it.", "The gradient at Ir is less sure than the known error says.", "At Ag, F1, F2 and F3, a coarser mesh of k-points may change the gradient by up to a quarter, or by 0.04 × 10²¹ V/m² where it is small.", "The remaining notes are on the crystal's structure and ground state.", "The magnetic order is undecided, since the lowest states are too close to rank with confidence.", "Spin–orbit coupling takes the ground state's density of states at the Fermi level from 0.44 to 0.54 per eV per atom."]}, "run_times": {"this_property": ["r²SCAN+rVV10 single point with electric field gradients (11 atoms, 1,440 k-points, spin-polarised): 89 s on 16 vCPUs (Intel Xeon).", "r²SCAN+rVV10 single point with electric field gradients on a coarser k-mesh as a check (11 atoms, 700 k-points, spin-polarised): 68 s on 16 vCPUs (Intel Xeon).", "r²SCAN+rVV10 single point (11 atoms, 640 k-points, spin-polarised): 85 s on 16 vCPUs (AMD EPYC).", "Together these used 65 vCPU-minutes."]}}